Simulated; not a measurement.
{"formula": "SrZnAsO", "space_group": "P-3m1", "property": "effective masses", "method": {"name": "r²SCAN without spin–orbit coupling or phonons, as the bare bands' conductivity masses, averaged over each edge's carriers at 300 K", "program": "The DFT code and BoltzTraP2 26.3.1"}, "notes": ["A carrier's mass is the harmonic mean over directions.", "The distance to the next band is the least at one k-point, among the states within 0.1 eV of the edge.", "Values are capped at 50 mₑ. A heavier mass is only rough, and the interpolation's noise can make it far too light.", "The remaining notes are on the crystal's structure and ground state.", "The gap of an oxide of Zn, Cd, In or tetravalent Sn in r²SCAN is often half the real one."], "caution": "Some of these results are doubtful; see the notes after them.", "structure": {"cell": {"a": 4.259, "c": 10.001}, "sites": [["Sr", "2d", "1/3", "2/3", 0.1316], ["Zn", "2d", "1/3", "2/3", 0.6728], ["As", "2c", 0, 0, 0.3779], ["O", "2d", "1/3", "2/3", 0.8837]], "relaxed_in": "r²SCAN", "starting_structure": "a calculated one from the Alexandria database"}, "values": {"electron_mass_mₑ": 0.17, "electron_masses_by_direction_mₑ": {"in the ab plane": 0.12, "along c": 2.2}, "electron_density_of_states_mass_mₑ": 0.31, "effective_density_of_conduction_states_at_300_K_per_cm3": 4.3e+18, "conduction_bottom_at": "Γ", "distance_to_the_next_conduction_band_eV": 0.04, "hole_mass_mₑ": 0.48, "hole_masses_by_direction_mₑ": {"in the ab plane": 0.32, "along c": "over 50"}, "hole_density_of_states_mass_mₑ": 1.9, "effective_density_of_valence_states_at_300_K_per_cm3": 6.4e+19, "valence_top_at": "Γ", "distance_to_the_next_valence_band_eV": 0.0}, "ground_state": {"method": "r²SCAN", "program": "dft", "energy_above_hull_meV_per_atom": 23, "magnetic_order": "none"}, "notes_on_the_results": {"notes": ["Holes, whose edge lies at Γ: 0.32 mₑ in the ab plane and 60 along c, with a harmonic mean of 0.48. Their density-of-states mass, with all bands and valleys, is 1.86 mₑ. Two bands meet at the edge.", "The gap of these bands, 0.32 eV, is well under HSE06's with spin–orbit coupling, 0.62, so a light band's mass is probably too light."], "on_the_method": {"known_error": "These bands' gap is far from HSE06's, which our tests don't cover, and a light band's mass can then be off by a factor of two or more."}}, "run_times": {"this_property": ["r²SCAN single point with band energies, 3 runs (8 atoms, 144 k-points): from 10 s (bands at 50 k-points) to 18 s (bands at 112 k-points) on 4 vCPUs (AMD EPYC), summing to 40 s.", "r²SCAN single point with band energies, 3 runs (8 atoms, 144 k-points): from 7 s (bands at 209 k-points) to 15 s (bands at 320 k-points) on 16 vCPUs (AMD EPYC), summing to 35 s.", "BoltzTraP2, band interpolation and Boltzmann transport (8 atoms, 4 bands, 413 irreducible k-points): 21 s on 4 vCPUs (Intel Xeon).", "Together these used 13 vCPU-minutes."]}}